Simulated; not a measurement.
{"formula": "AgCuO2", "space_group": "C2/m", "property": "electric field gradients and quadrupole couplings", "method": {"name": "r²SCAN", "program": "dft", "known_error": "In our tests on 74 crystals, 83 quadrupole couplings of various elements lay typically 10% from the measured ones, and within 25% four times in five, though small ones can be far off."}, "notes": ["The gradients are for atoms at rest. Vzz is the tensor's principal value of largest size. A coupling is the size of eQVzz/h, for the isotope's tabulated quadrupole moment Q (Stone, IAEA, INDC(NDS)-0833, 2021).", "The remaining notes are on the crystal's structure and ground state.", "A real form can lie above another if it is made at high pressure or temperature. DFT can also misrank two forms, as r²SCAN puts rutile above anatase, and hcp Co above bcc.", "r²SCAN binds monovalent Cu in oxides too weakly against divalent Cu and the metal, by about 0.1 eV for each Cu atom in our test against measurement. So it makes Cu₂O unstable against CuO and Cu, though the real one is stable."], "caution": "Some of these results are doubtful; see the notes after them.", "structure": {"cell": {"a": 6.18, "b": 2.781, "c": 5.909, "beta": 108.84}, "sites": [["Ag", "2a", 0, 0, 0], ["Cu", "2d", 0, 0.5, 0.5], ["O", "4i", 0.1324, 0, 0.7047]], "relaxed_in": "r²SCAN", "starting_structure": "a measured one from the Crystallography Open Database"}, "values": {"sites": {"Ag": {"Vzz_1e21_V_per_m2": -13.2, "asymmetry": 0.43}, "Cu": {"Vzz_1e21_V_per_m2": -11.8, "asymmetry": 0.23, "Vzz_axis": "at 89° to its shortest bond (to O)", "isotope": "63Cu", "quadrupole_coupling_size_MHz": 62.7, "highest_NQR_line_MHz": 31.6}, "O": {"Vzz_1e21_V_per_m2": -7.73, "asymmetry": 0.11, "isotope": "17O", "quadrupole_coupling_size_MHz": 4.79, "highest_NQR_line_MHz": 1.43}}}, "ground_state": {"method": "r²SCAN", "program": "dft", "energy_above_hull_meV_per_atom": 28, "magnetic_order": "none"}, "notes_on_the_results": {"notes": ["By Löwdin's projections, Cu's d orbitals hold 9.18 electrons, and dxy + dx²−y² − (dxz + dyz)/2 − dz² is −0.67, with z along the axis of Vzz. These counts move charge from anions to cations, so they compare only between sites with like neighbours, and to about 0.03 electron. A positive imbalance makes Vzz more positive, but uneven p orbitals, which aren't counted, often outweigh it.", "At Ag and O, a coarser mesh of k-points may change the gradient by up to a quarter, or by 0.04 × 10²¹ V/m² where it is small.", "The remaining notes are on the crystal's structure and ground state.", "The crystal lies 28 meV per atom above another structure of this formula, in space group P6_3/mmc.", "The ground state's bands, in r²SCAN, touch or overlap only slightly, and that functional can close a real gap."]}, "run_times": {"this_property": ["r²SCAN single point with electric field gradients, 2 runs (4 atoms): 15 s (9,000 k-points) and 31 s (22,400 k-points) on 16 vCPUs (AMD EPYC).", "r²SCAN single point (4 atoms, 4,608 k-points): 11 s on 16 vCPUs (AMD EPYC).", "Together these used 15 vCPU-minutes."]}}